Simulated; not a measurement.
{"formula": "Tl2TeS8", "space_group": "P-1", "property": "relaxed structure and formation energy", "method": {"name": "r²SCAN+rVV10", "program": "our DFT code"}, "notes": ["The values with spin–orbit coupling rest on a further run, with no atom moved. All the others leave it out. In our tests on six compounds, our DFT code and VASP differed by 0.01 eV per atom on average in the coupling's effect on the formation energy.", "The hull is built from a list of measured and predicted phases of these elements, in the same method. Most of those were relaxed by a learned potential and then loosely by DFT, which in a few left the potential's cell as it was.", "Without spin–orbit coupling, which lowers free atoms of Tl, Pb, Bi and Po, the cohesive energy is too high.", "A label such as S1 counts that element's sites, in the structure's order.", "The formation energy is relative to hcp Tl, trigonal Te and orthorhombic S₈.", "Our list of phases has no other structure of this formula, so none was compared.", "The gap in r²SCAN+rVV10 is typically 20 to 30% too narrow, by our tests."], "structure": {"cell": {"a": 6.235, "b": 5.963, "c": 9.079, "alpha": 86.11, "beta": 105.93, "gamma": 106.52}, "sites": [["Tl", "2i", 0.4066, 0.063, 0.6757], ["Te", "1a", 0, 0, 0], ["S", "2i", 0.0994, 0.0536, 0.3027], ["S", "2i", 0.1897, 0.4187, 0.3089], ["S", "2i", 0.1841, 0.5101, 0.5163], ["S", "2i", 0.4597, 0.1557, 0.0125]], "relaxed_in": "r²SCAN+rVV10", "before_relaxation": {"source": "a calculated one from the Alexandria database", "space_group": "P-1", "cell": {"a": 6.338, "b": 6.385, "c": 9.448, "alpha": 90.14, "beta": 106.92, "gamma": 104.56}, "sites": [["Tl", "2i", 0.3979, 0.0718, 0.6892], ["Te", "1a", 0, 0, 0], ["S", "2i", 0.1102, 0.0725, 0.2963], ["S", "2i", 0.1803, 0.4129, 0.3103], ["S", "2i", 0.1831, 0.5116, 0.5125], ["S", "2i", 0.453, 0.141, 0.0192]]}}, "values": {"formation_energy_eV_per_atom": -0.068, "energy_above_hull_meV_per_atom": 86, "cohesive_energy_eV_per_atom": 2.96, "band_gap_eV": 1.34, "gap_is_direct": false, "least_direct_gap_eV": 1.49, "density_g_per_cm3": 4.23, "volume_Å3_per_atom": 28.29, "magnetic_order": "none", "formation_energy_with_spin_orbit_eV_per_atom": -0.041, "band_gap_with_spin_orbit_eV": 1.3, "least_direct_gap_with_spin_orbit_eV": 1.47, "dimensions_of_bonding": 3, "is_polar": false, "nearest_neighbours_Å": {"S–S": 2.01, "Te–S": 2.67, "Tl–S": 3.04}, "neighbours": {"Tl": "8 S at 3.04 to 3.44 Å [1 more S at 3.77 Å]", "Te": "4 S (2 at 2.67 and 2 at 2.72 Å) [TeS₄ square]", "S1": "1 S at 2.09 Å, 1 Te at 2.67 Å (S–S–Te 98°) and 3 Tl (1 at 3.09, 1 at 3.30 and 1 at 3.40 Å)", "S2": "2 S at 2.01 and 2.09 Å (107° apart) and 1 Tl at 3.37 Å", "S3": "2 S at 2.01 and 2.20 Å (103° apart) and 2 Tl at 3.41 and 3.44 Å", "S4": "1 S at 2.10 Å, 1 Te at 2.72 Å and 2 Tl at 3.04 and 3.05 Å"}, "shortest_distances_of_other_pairs_Å": {"Tl–Tl": 3.87}, "lowest_mixture_of_other_formulas": [{"formula": "Tl2TeS3", "space_group": "Pnma", "share_of_atoms": 0.545, "formation_energy_eV_per_atom": -0.284, "structure_is_from": "the Materials Project"}, {"formula": "S", "share_of_atoms": 0.455}], "energy_above_that_mixture_meV_per_atom": 86}, "notes_on_the_results": {"notes": ["DFT reaches this structure both by itself and after a learned potential has taken the relaxation's first steps. No distortion of lower symmetry was looked for, except any that an order of spins or orbitals brings, so the crystal may be unstable against one.", "Through its 8 S, Tl shares edges with 3 Tl and 2 Te, and corners with 4 Tl and 1 Te. Through its 4 S, Te shares edges with 4 Tl, and corners with 2 Tl.", "The crystal's strongest bonds, judged by their lengths, formed layers before its relaxation, and now form a three-dimensional network. A bond that joins them, Tl–S, has shortened from 3.68 to 3.37 Å.", "No moments survive from a start with parallel spins.", "The band gap is indirect, from the zone-boundary point k = (0.5, −0.5, 0) to a point near k = (−0.15, 0.45, 0.23). The least direct gap lies at a point near k = (−0.05, 0.41, 0.25). Here k is in the reciprocal axes of the conventional cell."], "on_the_method": {"known_error": "On compounds with a large volume per atom in our tests, it missed measured formation enthalpies by 0.06 eV per atom and volumes by 1.7% on average. Its competing phases and elements may have used any of our builds. Put on one zero, their energies agreed within 0.13 meV per atom in nine of ten, but about one magnetic run in fifty ended in another state."}}, "run_times": {"relaxation_and_ground_state": ["The learned potential PET-MAD, first guess at the structure, which DFT may not use (11 atoms): 11 s on 4 vCPUs (Intel Xeon).", "Our DFT code, r²SCAN+rVV10 single point, 2 runs (11 atoms, 32 k-points, spin-polarised): 8 to 18 s each on 16 vCPUs (Intel Xeon).", "Our DFT code, r²SCAN+rVV10 single point (11 atoms, 24 k-points): 11 s on 4 vCPUs (Intel Xeon).", "Our DFT code, r²SCAN+rVV10 relaxation, 5 runs (11 atoms): from 10 s (36 k-points, 9 steps) to 25 s (24 k-points, 9 steps) on 16 vCPUs, summing to 1.7 min.", "Our DFT code, r²SCAN+rVV10 single point with band energies, 3 runs (11 atoms, 36 k-points): from 11 s (bands at 84 k-points) to 16 s (bands at 116 k-points) on 16 vCPUs (Intel Xeon), summing to 39 s.", "Our DFT code, r²SCAN+rVV10+SOC single point with band energies (11 atoms, 24 k-points, bands at 15 k-points): 14 s on 16 vCPUs (Intel Xeon).", "Together these used 50 vCPU-minutes."]}}